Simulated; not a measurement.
{"formula": "Ta4GeC2N", "space_group": "P-6m2", "property": "orbital make-up of the electronic states", "method": {"name": "r²SCAN, with Löwdin's projections of the states", "program": "our DFT code", "known_error": "In our tests on 61 crystals, our DFT code and VASP agreed within 0.05 eV on a centre and 1 point on a share nine times in ten, but another choice of orbitals often changes a share by 10 to 60% of itself, and typically moves a centre by 0.1 eV, or by 0.3 for an early metal's d and 0.7 for a metal's p."}, "notes": ["Our DFT code projects the states on free atoms' orbitals, made orthogonal by Löwdin's method, and our own script averages over energy, so counts and shares are approximate.", "A shell's centre is the mean energy of the middle 80% of its filled states, over all its element's atoms, and its marks are the means around their 10% and 90% points. Its count includes its share of the bonds, so a formally empty shell has one too.", "What a shell has below the lowest energy that is counted, as in the 2s bands of N, O and F, is left out, so its count can be short.", "Energies are from the Fermi level, and states are counted down to −12 eV, or −17 for Ge 4s. A shell may have gaps between its marks, so its centre is a mean and needn't be a level. Weight in a distant band can pull a mark far out, and the centre too.", "Densities of states are of both spins, and are converged to about 5%, except beside narrow peaks and in dips. Those at the Fermi level are averaged over about 0.1 eV, so beside a steep edge they take in its tail.", "The rest of the states lies in shells that aren't named, such as most elements' outer s, or in no orbital, as between the atoms. Most metals' empty p shells aren't projected on, so their neighbours' counts and shares take in part of that weight.", "These states are calculated without spin–orbit coupling, which would split Ta 5d."], "values": {"filled_shells": {"Ta 5d": {"electrons_per_atom": 3.5, "centre_eV": -4.09, "lower_mark_eV": -7.3, "upper_mark_eV": -0.8}, "Ge 4s": {"electrons_per_atom": 1.4, "centre_eV": -9.45, "lower_mark_eV": -11.4, "upper_mark_eV": -5.2}, "Ge 4p": {"electrons_per_atom": 2.8, "centre_eV": -3.75, "lower_mark_eV": -7.5, "upper_mark_eV": -0.9}, "C 2p": {"electrons_per_atom": 3.3, "centre_eV": -5.61, "lower_mark_eV": -7.5, "upper_mark_eV": -3.6}, "N 2p": {"electrons_per_atom": 4.2, "centre_eV": -5.51, "lower_mark_eV": -7.6, "upper_mark_eV": -3.5}}, "states_at_the_fermi_level_per_eV_per_atom": 0.32, "mean_states_per_eV_per_atom_in_ranges_from_the_fermi_level": {"−1.5 to 0 eV": 0.28, "−0.3 to 0 eV": 0.29, "0 to 0.3 eV": 0.39, "0 to 1.5 eV": 0.44}, "shares_at_the_fermi_level_percent": {"Ta 5d": 69, "Ge 4p": 16, "C 2p": 7, "N 2p": 4, "the rest": 4}, "states_at_the_fermi_level_per_eV_per_atom_of_its_element": {"Ta 5d": 0.44, "Ge 4s": 0.012, "Ge 4p": 0.4, "C 2p": 0.094, "N 2p": 0.11}}, "structure": {"cell": {"a": 3.182, "c": 11.514}, "sites": [["Ta", "2g", 0, 0, 0.375], ["Ta", "2h", "1/3", "2/3", 0.173], ["Ge", "1a", 0, 0, 0], ["C", "2i", "2/3", "1/3", 0.2732], ["N", "1d", "1/3", "2/3", 0.5]], "relaxed_in": "r²SCAN", "starting_structure": "a calculated one from the Open Quantum Materials Database"}, "ground_state": {"method": "r²SCAN", "program": "our DFT code", "energy_above_hull_meV_per_atom": 96, "magnetic_order": "none"}, "notes_on_the_results": {"notes": ["Within 1.5 eV of the Fermi level the density of states, per eV and atom and averaged over about 0.1 eV, is highest (0.55) at +1.10 eV. Within 1.5 eV of the Fermi level it is lowest (0.11) at −1.40 eV."]}, "run_times": {"this_property": ["Our DFT code, r²SCAN single point with density of states (8 atoms, 507 k-points, 3,456-point k-mesh for the density of states): 35 s on 4 vCPUs (AMD EPYC)."]}}